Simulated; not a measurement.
{"formula": "YPdPt2", "space_group": "P4/mmm", "property": "orbital make-up of the electronic states", "method": {"name": "r²SCAN, with Löwdin's projections of the states", "program": "our DFT code", "known_error": "In our tests on 61 crystals, our DFT code and VASP agreed within 0.05 eV on a centre and 1 point on a share nine times in ten, but another choice of orbitals often changes a share by 10 to 60% of itself, and typically moves a centre by 0.1 eV, or by 0.3 for an early metal's d and 0.7 for a metal's p."}, "notes": ["Our DFT code projects the states on free atoms' orbitals, made orthogonal by Löwdin's method, and our own script averages over energy, so counts and shares are approximate.", "A shell's centre is the mean energy of the middle 80% of its filled states, over all its element's atoms, and its marks are the means around their 10% and 90% points. Its count includes its share of the bonds, so a formally empty shell has one too.", "Energies are from the Fermi level, and states are counted down to −12 eV, or −17 for Y 4d. A shell may have gaps between its marks, so its centre is a mean and needn't be a level. Weight in a distant band can pull a mark far out, and the centre too.", "Densities of states are of both spins, and are converged to about 5%, except beside narrow peaks and in dips. Those at the Fermi level are averaged over about 0.1 eV, so beside a steep edge they take in its tail.", "The rest of the states lies in shells that aren't named, such as most elements' outer s, or in no orbital, as between the atoms. Most metals' empty p shells aren't projected on, so their neighbours' counts and shares take in part of that weight.", "The d shell of Y is wide enough to take in part of the neighbours' states, so its weight in the filled states and at the Fermi level can be too high.", "These states are calculated without spin–orbit coupling, which would split Pt 5d."], "structure": {"cell": {"a": 4.066, "c": 4.159}, "sites": [["Y", "1a", 0, 0, 0], ["Pd", "1c", 0.5, 0.5, 0], ["Pt", "2e", 0, 0.5, 0.5]], "relaxed_in": "r²SCAN", "starting_structure": "a calculated one from the Alexandria database"}, "values": {"filled_shells": {"Y 4d": {"electrons_per_atom": 2.1, "centre_eV": -3.13, "lower_mark_eV": -5.1, "upper_mark_eV": -0.6}, "Pd 4d": {"electrons_per_atom": 9.3, "centre_eV": -2.68, "lower_mark_eV": -4.5, "upper_mark_eV": -1.0}, "Pt 5d": {"electrons_per_atom": 9.0, "centre_eV": -2.84, "lower_mark_eV": -4.6, "upper_mark_eV": -0.9}}, "states_at_the_fermi_level_per_eV_per_atom": 0.61, "mean_states_per_eV_per_atom_in_ranges_from_the_fermi_level": {"−1.5 to 0 eV": 0.94, "−0.3 to 0 eV": 0.96, "0 to 0.3 eV": 0.38, "0 to 1.5 eV": 0.17}, "shares_at_the_fermi_level_percent": {"Pt 5d": 47, "Pd 4d": 24, "Y 4d": 12, "the rest": 17}, "states_at_the_fermi_level_per_eV_per_atom_of_its_element": {"Y 4d": 0.29, "Pd 4d": 0.58, "Pt 5d": 0.58}}, "ground_state": {"method": "r²SCAN", "program": "our DFT code", "energy_above_hull_meV_per_atom": 0, "magnetic_order": "none"}, "notes_on_the_results": {"notes": ["Within 1.5 eV of the Fermi level the density of states, per eV and atom and averaged over about 0.1 eV, is highest (1.47) at the lower end of that range. Within 1.5 eV of the Fermi level it is lowest (0.051) at +1.20 eV."]}, "run_times": {"this_property": ["Our DFT code, r²SCAN single point with density of states (4 atoms, 9×9×9 k-mesh, 16×16×16 k-mesh for the density of states): 22 s on 4 vCPUs (AMD EPYC)."]}}